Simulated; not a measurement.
{"material": "amorphous Nb₆₃La₃₇ oxide", "family": "optical oxide films and glasses", "design": {"base": "La", "second": "Nb", "second_percent": 63, "third": null, "third_percent": 0, "fourth": null, "fourth_percent": 0}, "nominal_atomic_percent": {"La": 11.82, "Nb": 20.13, "O": 68.05}, "method": "The learned potential PET-MAD-S 1.6 cooled 6 melts of about 100 atoms (starting temperature 3500 to 4200 K) at 77 to 93 K/ps, with its pressure corrected to DFT's, to 45% of their starting temperature, and then to 300 K in a few ps. r²SCAN+rVV10 then relaxed each glass's atoms and volume at 0 K. Springs kept the hot anions from pairing. So fast a quench leaves more disorder than a real glass has, and the composition may really crystallise or unmix. VASP then calculated the cells in r²SCAN+rVV10 at one k-point, without spin. A cell counts as relaxed if no force is over 0.15 eV/Å. A learned potential proposes how the ions follow a strain or a field, and directions in which it slides are pinned. That can leave one cell's modulus a fifth too high. The moduli are Voigt's averages, an upper bound. Neighbours are counted within 1.32 times the cation's usual distance to its three nearest anions, and their means are over the cations. The mean bond length averages each kind of bond's median. The formation energy is from the elements' crystals and molecules, whose runs had their own cutoff and k-meshes, with no correction. The electrons' responses are plain r²SCAN's. The spectrum is of independent electrons on a finer mesh, with the empty bands raised by HSE06's shift. Tauc's line is fitted where α is 30,000 to 200,000 per cm, and no gap is given where it ends well below the cells' lowest transitions. The index is at 633 nm, from ε∞ in a finite field, with that spectrum's dispersion.", "check_against_measurements": {"summary": "Against measurements on dense films and bulk glasses of oxides and oxynitrides, this method's mean error, and its root-mean-square error in a change, were: density 1% low and 5% (45 cases); Young's modulus 18% low and 21% (29 cases); index 1% high and 3% (34 cases); dielectric constant κ 3% low and 37% (76 cases); Tauc gap 13% low and 23% (31 cases, and 1 with no value). Over amorphous materials of all sorts, they were 1% high and 2% for 50 bond lengths, and 1% high and 13% for 53 coordination numbers. No formation energy or thermal conductivity was compared.", "properties": {"density": {"bar": "met", "least_change_taken_as_resolved": "12%"}, "Young's modulus": {"bar": "missed, with an error in a change of 21% (23% among films), against a bar of 11% and 64% for predicting no change", "least_change_taken_as_resolved": "26%"}, "refractive index": {"bar": "missed, with an error in a change of 4.1% among films, against a bar of 3.5% and 19% for predicting no change", "least_change_taken_as_resolved": "7%"}, "dielectric constant κ": {"bar": "missed, with an error in a change of 37% (45% among films), against a bar of 15% and 90% for predicting no change", "least_change_taken_as_resolved": "57%"}, "Tauc gap": {"bar": "missed, with an error in a change of 23%, against a bar of 9% and 39% for predicting no change", "least_change_taken_as_resolved": "26%"}, "mean bond length": {"bar": "missed, with an error in a change of 2.7% among films, against a bar of 2% and 22% for predicting no change", "least_change_taken_as_resolved": "4%"}, "mean coordination number": {"bar": "missed, with an error in a change of 13% (15% among films), against a bar of 10% and 69% for predicting no change", "least_change_taken_as_resolved": "17%"}}}, "known_limit": "In the comparison with measurements, five of nine films with much La or Zr had a calculated κ of 1.6 to 1.8 times the measured one, though two of LaLuO₃ had a third too little. So a rise in κ that comes from adding either may not be real.", "density_g_per_cm3": {"mean": 5.265, "standard_error": 0.088, "cells": 6}, "youngs_modulus_gpa": {"mean": 74.171, "standard_error": 5.892, "cells": 6}, "refractive_index": {"mean": 2.133, "standard_error": 0.029, "cells": 4}, "static_dielectric_constant": {"mean": 23.395, "standard_error": 1.679, "cells": 4}, "tauc_gap_ev": {"mean": 4.434, "standard_error": 0.098, "cells": 4}, "mean_coordination": {"mean": 6.333, "standard_error": 0.079, "cells": 6}, "mean_bond_length_angstrom": {"mean": 2.207, "standard_error": 0.005, "cells": 6}, "formation_energy_ev_per_atom": {"mean": -3.222, "standard_error": 0.009, "cells": 6}, "reuss_lower_bound_on_youngs_modulus_gpa": 62.213, "neighbours": {"La": {"O": {"number": 7.549, "median_distance_angstrom": 2.504}}, "Nb": {"O": {"number": 5.62, "median_distance_angstrom": 1.973}}, "O": {"La": {"number": 1.311, "median_distance_angstrom": 2.504}, "Nb": {"number": 1.663, "median_distance_angstrom": 1.973}}}, "spectrum": {"note": "Near and below the gap it includes the defect states that so fast a quench leaves.", "photon_energy_ev": [3.4, 3.9, 4.4, 4.9, 5.4, 5.9, 6.4, 6.9, 7.4], "epsilon_2": [0.0, 0.0, 0.031, 0.508, 1.981, 3.566, 4.919, 5.573, 5.444]}, "notes_on_the_results": {"remarks": ["HSE06's highest filled and lowest empty levels at Γ, which may be a defect's, lie 4.62, 4.06, 4.44, 4.52 eV apart in the cells. It puts the six levels on each side of the gap 1.08 eV further apart, on average, than r²SCAN does.", "Tauc's line is fitted to the cells' mean r²SCAN spectrum of independent electrons, raised by that much, where α is 30,000 to 200,000 cm⁻¹. α first reaches 10,000 cm⁻¹ at 4.55 eV and 100,000 cm⁻¹ at 5.15 eV.", "The cells' own indices are 2.098, 2.189, 2.068, 2.174, and those cells' mean density is 5.338 g/cm³."]}, "run_times": ["melt and quench on the learned potential PET-MAD-S 1.6 (with VASP's single points, to correct its pressure), 6 runs (100 to 101 atoms): 5,228 to 6,648 s each on 4 vCPUs (AMD EPYC).", "r²SCAN+rVV10 relaxation in VASP, 6 runs (100 to 101 atoms): 658 to 4,315 s each on 16 vCPUs (AMD EPYC, Intel Xeon).", "r²SCAN response to a field in VASP, 4 runs (100 atoms): 2,566 to 4,754 s each on 16 vCPUs (AMD EPYC, Intel Xeon).", "r²SCAN+rVV10 force constants in VASP, 4 runs (100 atoms): 746 to 1,224 s each on 16 vCPUs (AMD EPYC, Intel Xeon).", "r²SCAN+rVV10 elastic constants in VASP, 6 runs (100 to 101 atoms): 1,189 to 2,476 s each on 16 vCPUs (AMD EPYC, Intel Xeon).", "HSE06 levels in VASP, 4 runs (100 atoms): 353 to 667 s each on 16 vCPUs (AMD EPYC, Intel Xeon).", "r²SCAN optical spectrum in VASP, 4 runs (100 atoms): 784 to 1,145 s each on 16 vCPUs (AMD EPYC, Intel Xeon).", "r²SCAN response to a field in VASP (again, by damped steps, as the Born charges had missed their sum rule) (100 atoms): 6,274 s on 16 vCPUs (AMD EPYC)."]}